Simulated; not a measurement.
{"series": "Wet etching of Ge(GeH₃)(OH)₂–GeH₃, with 1 further water molecule", "what_changes": "the etchant", "about": "These values are gathered from the members' own records, and the series may have further members that aren't given here. A pair of members is compared in the methods that have both. The methods disagree on it if two put it in opposite orders, each by more than any stated margin, and it's otherwise too close to tell if one is within that margin. Signs are counted likewise. A percentage is null where the mean size is within the margin. Agreement between methods doesn't show that they're right.", "quantities": [{"quantity": "the free-energy barrier at 25 °C, in kJ/mol, as the largest rise from the separate reactants, their complex or an intermediate", "methods_and_checks": ["Each cluster is a free molecule, whose name gives the bond that breaks after a dash, or as atoms 1 and 2 of its SMILES, and one step's rate isn't a film's etch rate. The functionals' values are def2-TZVPD single points by PySCF 2.15.1, in SMD water unless another continuum is named, on B3LYP-D4's structures, which a learned potential proposed, and with B3LYP-D4's vibrations. Any CCSD(T) is Psi4 1.11's DLPNO, with MP2's correction to the basis limit and ωB97M-V's solvation. The separate reactants are the cluster alone, and the etchant with its waters, each at 1 mol/L but for water, which is pure. Every method's barrier is along the path whose top is the lowest found by ωB97M-V, though it may start from a minimum beside that path, and every method's highest free energy is on that same path, which needn't be the lowest by the other methods. These calculations missed their check against measurements. ωB97M-V's barriers are 13 kJ/mol (17%) off on average for molecules in water, and order 49 of 53 clearly different pairs rightly, but its differences are about as far off as the measured ones are large. Against films' etch rates it's 27 kJ/mol (30%) off for Si, Ge and their compounds, and 44 (54%) too low for metals' oxides. It orders only 24 of 35 clear pairs of films rightly, and wrongly makes nitride faster than silica in dilute HF, and Ge slower than Si in H₂O₂.", {"for": ["OH⁻", "F⁻", "HF₂⁻"], "about": "The continuum alone hydrates a small ion too weakly, so with few waters the separate reactants lie too high, by tens of kJ/mol where there are none, and the levels above them are too low. The barrier can still be much higher, with so little water to carry a proton or hydrate the group that leaves."}, {"for": ["OH⁻"], "about": "Water's own path also runs in such a bath, so a barrier above water's doesn't mean that this etchant slows the step."}], "members": [{"member": "water", "note": "Direct.", "ωB97M-V": 153.3, "PBE0-D3(BJ)": 152.0, "r²SCAN-D4": 146.0, "LC-ωPBE-D3(BJ)": 169.6, "ωB97M-V in C-PCM": 153.2}, {"member": "OH⁻", "note": "Associative.", "ωB97M-V": 57.2, "PBE0-D3(BJ)": 60.7, "r²SCAN-D4": 50.6, "LC-ωPBE-D3(BJ)": 64.9, "ωB97M-V in C-PCM": 44.8}, {"member": "HF", "note": "Direct.", "ωB97M-V": 176.7, "PBE0-D3(BJ)": 177.3, "r²SCAN-D4": 166.6, "LC-ωPBE-D3(BJ)": 197.9, "ωB97M-V in C-PCM": 192.3}, {"member": "F⁻", "note": "Associative.", "ωB97M-V": 81.2, "PBE0-D3(BJ)": 82.5, "r²SCAN-D4": 71.3, "LC-ωPBE-D3(BJ)": 93.1, "ωB97M-V in C-PCM": 78.5}, {"member": "HF₂⁻", "note": "Associative.", "ωB97M-V": 112.8, "PBE0-D3(BJ)": 112.9, "r²SCAN-D4": 105.7, "LC-ωPBE-D3(BJ)": 131.5, "ωB97M-V in C-PCM": 110.7}], "agreement": {"margin": 4.0, "all methods": {"on_each_member's_sign": {"agree": 5, "disagree": 0}, "on_each_pair's_order": {"agree": 10, "disagree": 0}}, "PBE0-D3(BJ) against ωB97M-V": {"on_each_member's_sign": {"agree": 5, "disagree": 0}, "on_each_pair's_order": {"agree": 10, "disagree": 0}, "mean_difference": 0.84, "mean_absolute_difference_as_percent_of_the_mean_size": 1.2, "mean_absolute_difference_in_changes_between_members_as_percent_of_their_mean_size": 3.5}, "r²SCAN-D4 against ωB97M-V": {"on_each_member's_sign": {"agree": 5, "disagree": 0}, "on_each_pair's_order": {"agree": 10, "disagree": 0}, "mean_difference": -8.2, "mean_absolute_difference_as_percent_of_the_mean_size": 7.1, "mean_absolute_difference_in_changes_between_members_as_percent_of_their_mean_size": 3.2}, "LC-ωPBE-D3(BJ) against ωB97M-V": {"on_each_member's_sign": {"agree": 5, "disagree": 0}, "on_each_pair's_order": {"agree": 10, "disagree": 0}, "mean_difference": 15.2, "mean_absolute_difference_as_percent_of_the_mean_size": 13.0, "mean_absolute_difference_in_changes_between_members_as_percent_of_their_mean_size": 10.9}, "ωB97M-V in C-PCM against ωB97M-V": {"on_each_member's_sign": {"agree": 5, "disagree": 0}, "on_each_pair's_order": {"agree": 10, "disagree": 0}, "mean_difference": -0.34, "mean_absolute_difference_as_percent_of_the_mean_size": 5.7, "mean_absolute_difference_in_changes_between_members_as_percent_of_their_mean_size": 18.8}}}, {"quantity": "the path's highest free energy above the separate reactants at 25 °C, in kJ/mol", "methods_and_checks": ["Each cluster is a free molecule, whose name gives the bond that breaks after a dash, or as atoms 1 and 2 of its SMILES, and one step's rate isn't a film's etch rate. The functionals' values are def2-TZVPD single points by PySCF 2.15.1, in SMD water unless another continuum is named, on B3LYP-D4's structures, which a learned potential proposed, and with B3LYP-D4's vibrations. Any CCSD(T) is Psi4 1.11's DLPNO, with MP2's correction to the basis limit and ωB97M-V's solvation. The separate reactants are the cluster alone, and the etchant with its waters, each at 1 mol/L but for water, which is pure. Every method's barrier is along the path whose top is the lowest found by ωB97M-V, though it may start from a minimum beside that path, and every method's highest free energy is on that same path, which needn't be the lowest by the other methods. These calculations missed their check against measurements. ωB97M-V's barriers are 13 kJ/mol (17%) off on average for molecules in water, and order 49 of 53 clearly different pairs rightly, but its differences are about as far off as the measured ones are large. Against films' etch rates it's 27 kJ/mol (30%) off for Si, Ge and their compounds, and 44 (54%) too low for metals' oxides. It orders only 24 of 35 clear pairs of films rightly, and wrongly makes nitride faster than silica in dilute HF, and Ge slower than Si in H₂O₂.", {"for": ["OH⁻", "F⁻", "HF₂⁻"], "about": "The continuum alone hydrates a small ion too weakly, so with few waters the separate reactants lie too high, by tens of kJ/mol where there are none, and the levels above them are too low. The barrier can still be much higher, with so little water to carry a proton or hydrate the group that leaves."}, {"for": ["OH⁻"], "about": "Water's own path also runs in such a bath, so a barrier above water's doesn't mean that this etchant slows the step."}], "members": [{"member": "water", "ωB97M-V": 153.3, "PBE0-D3(BJ)": 152.0, "r²SCAN-D4": 146.0, "LC-ωPBE-D3(BJ)": 169.6, "ωB97M-V in C-PCM": 153.2}, {"member": "OH⁻", "ωB97M-V": 49.5, "PBE0-D3(BJ)": 46.8, "r²SCAN-D4": 32.2, "LC-ωPBE-D3(BJ)": 58.0, "ωB97M-V in C-PCM": 21.4}, {"member": "HF", "ωB97M-V": 176.7, "PBE0-D3(BJ)": 177.3, "r²SCAN-D4": 166.6, "LC-ωPBE-D3(BJ)": 197.9, "ωB97M-V in C-PCM": 192.3}, {"member": "F⁻", "ωB97M-V": 79.9, "PBE0-D3(BJ)": 77.9, "r²SCAN-D4": 60.8, "LC-ωPBE-D3(BJ)": 93.1, "ωB97M-V in C-PCM": 70.6}, {"member": "HF₂⁻", "ωB97M-V": 112.8, "PBE0-D3(BJ)": 112.9, "r²SCAN-D4": 105.7, "LC-ωPBE-D3(BJ)": 131.5, "ωB97M-V in C-PCM": 110.7}], "agreement": {"margin": 4.0, "all methods": {"on_each_member's_sign": {"agree": 5, "disagree": 0}, "on_each_pair's_order": {"agree": 10, "disagree": 0}}, "PBE0-D3(BJ) against ωB97M-V": {"on_each_member's_sign": {"agree": 5, "disagree": 0}, "on_each_pair's_order": {"agree": 10, "disagree": 0}, "mean_difference": -1.06, "mean_absolute_difference_as_percent_of_the_mean_size": 1.2, "mean_absolute_difference_in_changes_between_members_as_percent_of_their_mean_size": 2.7}, "r²SCAN-D4 against ωB97M-V": {"on_each_member's_sign": {"agree": 5, "disagree": 0}, "on_each_pair's_order": {"agree": 10, "disagree": 0}, "mean_difference": -12.2, "mean_absolute_difference_as_percent_of_the_mean_size": 10.6, "mean_absolute_difference_in_changes_between_members_as_percent_of_their_mean_size": 10.4}, "LC-ωPBE-D3(BJ) against ωB97M-V": {"on_each_member's_sign": {"agree": 5, "disagree": 0}, "on_each_pair's_order": {"agree": 10, "disagree": 0}, "mean_difference": 15.6, "mean_absolute_difference_as_percent_of_the_mean_size": 13.6, "mean_absolute_difference_in_changes_between_members_as_percent_of_their_mean_size": 9.4}, "ωB97M-V in C-PCM against ωB97M-V": {"on_each_member's_sign": {"agree": 5, "disagree": 0}, "on_each_pair's_order": {"agree": 10, "disagree": 0}, "mean_difference": -4.8, "mean_absolute_difference_as_percent_of_the_mean_size": 9.6, "mean_absolute_difference_in_changes_between_members_as_percent_of_their_mean_size": 29.5}}}, {"quantity": "the free energy of the whole reaction with the neutral reagent, between separate molecules with no explicit water at 25 °C, in kJ/mol", "methods_and_checks": ["Each cluster is a free molecule, whose name gives the bond that breaks after a dash, or as atoms 1 and 2 of its SMILES, and one step's rate isn't a film's etch rate. The functionals' values are def2-TZVPD single points by PySCF 2.15.1, in SMD water unless another continuum is named, on B3LYP-D4's structures, which a learned potential proposed, and with B3LYP-D4's vibrations. Any CCSD(T) is Psi4 1.11's DLPNO, with MP2's correction to the basis limit and ωB97M-V's solvation. The separate reactants are the cluster alone, and the etchant with its waters, each at 1 mol/L but for water, which is pure.", "Against eight measured equilibria, ωB97M-V's net reactions are 28 kJ/mol (109%) too favourable for the four in which HF replaces a borate's OH, and 6 (47%) off on average for the rest.", {"for": ["HF"], "about": "Against the NBS tables (Wagman et al., J. Phys. Chem. Ref. Data 11, Suppl. 2, 1982), ωB97M-V in SMD hydrates a lone HF 14 kJ/mol (43%) too weakly, and a water 4 kJ/mol (16%) too strongly, which by itself makes the side with HF too high."}], "members": [{"member": "water", "ωB97M-V": -26.6, "PBE0-D3(BJ)": -15.2, "r²SCAN-D4": -27.3, "LC-ωPBE-D3(BJ)": -22.6, "CCSD(T)": -22.3, "ωB97M-V in C-PCM": -28.3}, {"member": "HF", "ωB97M-V": -57.6, "PBE0-D3(BJ)": -43.6, "r²SCAN-D4": -58.6, "LC-ωPBE-D3(BJ)": -52.6, "CCSD(T)": -48.6, "ωB97M-V in C-PCM": -55.9}], "agreement": {"margin": 4.0, "all methods": {"on_each_member's_sign": {"agree": 2, "disagree": 0}, "on_each_pair's_order": {"agree": 1, "disagree": 0}}, "PBE0-D3(BJ) against ωB97M-V": {"on_each_member's_sign": {"agree": 2, "disagree": 0}, "on_each_pair's_order": {"agree": 1, "disagree": 0}, "mean_difference": 12.7, "mean_absolute_difference_as_percent_of_the_mean_size": 30.2, "mean_absolute_difference_in_changes_between_members_as_percent_of_their_mean_size": 8.4}, "r²SCAN-D4 against ωB97M-V": {"on_each_member's_sign": {"agree": 2, "disagree": 0}, "on_each_pair's_order": {"agree": 1, "disagree": 0}, "mean_difference": -0.85, "mean_absolute_difference_as_percent_of_the_mean_size": 2.0, "mean_absolute_difference_in_changes_between_members_as_percent_of_their_mean_size": 1.0}, "LC-ωPBE-D3(BJ) against ωB97M-V": {"on_each_member's_sign": {"agree": 2, "disagree": 0}, "on_each_pair's_order": {"agree": 1, "disagree": 0}, "mean_difference": 4.5, "mean_absolute_difference_as_percent_of_the_mean_size": 10.7, "mean_absolute_difference_in_changes_between_members_as_percent_of_their_mean_size": 3.2}, "CCSD(T) against ωB97M-V": {"on_each_member's_sign": {"agree": 2, "disagree": 0}, "on_each_pair's_order": {"agree": 1, "disagree": 0}, "mean_difference": 6.65, "mean_absolute_difference_as_percent_of_the_mean_size": 15.8, "mean_absolute_difference_in_changes_between_members_as_percent_of_their_mean_size": 15.2}, "ωB97M-V in C-PCM against ωB97M-V": {"on_each_member's_sign": {"agree": 2, "disagree": 0}, "on_each_pair's_order": {"agree": 1, "disagree": 0}, "mean_difference": 0.0, "mean_absolute_difference_as_percent_of_the_mean_size": 4.0, "mean_absolute_difference_in_changes_between_members_as_percent_of_their_mean_size": 11.0}}}]}